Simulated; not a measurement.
{"formula": "ScHfCr4", "space_group": "F222", "property": "magnetocrystalline anisotropy and orbital moments", "method": {"name": "r²SCAN with spin–orbit coupling, in the projected form, by second variation, summed by tetrahedra, without the spins' canting", "program": "dft", "known_error": "On 20 ferromagnetic metals in our tests, given their measured structures and orders, it had the measured easy direction for 16 and the anisotropy constant within a factor of two for 10, but another order can reverse its sign. r²SCAN has no unique form for spins that can tilt. On 60 random magnets with small cells, in the DFT code but with smearing, older PAW data and coarser k-meshes, the spin–orbit part in its multicollinear form, which we trust less, differed from the projected form's by a median of 21%, and had the other sign for 6."}, "notes": ["With so heavy an element, second variation can be a third off a self-consistent result.", "The remaining notes are on the crystal's structure and ground state.", "r²SCAN puts the magnetic metals Cr, Fe and Co too low in energy beside many of their compounds, so one that has been made can seem unstable, most of all where that element is among its competing phases.", "r²SCAN can give a metal moments that are too large, or that the real one lacks, and can choose the wrong order.", "r²SCAN's large moments on Cr made several metals' volumes over 5% too large in our tests."], "values": {"anisotropy_constant_MJ_per_m3": 2.94, "anisotropy_energy_meV_per_magnetic_atom": 0.47, "easy_axis": "c", "hard_axis": "a", "direction_is_clear_of_the_k_point_error": true, "orbital_moments_μB": {"spins along c": {"Cr": -0.033}, "spins along b": {"Cr": -0.032}}}, "structure": {"cell": {"a": 7.19, "b": 7.372, "c": 7.771}, "sites": [["Sc", "4a", 0, 0, 0], ["Hf", "4c", 0.25, 0.25, 0.25], ["Cr", "16k", 0.1106, 0.1361, 0.6259]], "relaxed_in": "r²SCAN", "starting_structure": "a calculated one from the Alexandria database"}, "ground_state": {"method": "r²SCAN", "program": "dft", "energy_above_hull_meV_per_atom": 157, "magnetic_order": "antiferromagnetic"}, "notes_on_the_results": {"notes": ["In the calculated order, spins are opposed in all of the Cr–Cr pairs at 2.52 Å and in all at 2.56 Å. The real crystal's pattern can be another.", "Spin–orbit coupling is added to the collinear state by second variation. In r²SCAN the spin moments within atomic spheres are Cr ±2.89 μB.", "The easiest direction is c. Spins along b cost 0.47 meV per magnetic atom more, and along a, the hardest, 0.58. The barrier between the first two is K = 2.94 MJ/m³, to within about 0.20 from the k-points and how they are summed.", "In meV per magnetic atom, the energy along b less that along c is made of +0.376 from spin–orbit coupling in second variation with smearing, +0.065 from removing the smearing and +0.030 from the dipolar fields between the atoms (without a sample's shape). Half the change in each element's spin–orbit energy is Sc −0.010, Hf +0.346, Cr +0.031. That splits what two elements cause together equally between them, and would add up to the first part if second order were exact.", "Orbital moments are means over a site's atoms, projected on orthogonalised (Löwdin) atomic orbitals, in second variation, and positive where parallel to the atom's spin.", "The dipolar part is summed over the spin density of the run without spin–orbit coupling. It leaves out each atom's field on itself, taking an atom to be all the points that lie nearest to it.", "In its projected form, r²SCAN sees the spin density only along the direction that is being tested, so a tilt of the spins away from that direction has no exchange field. Symmetry lets the spins cant when they lie along some of these directions. The projected form leaves out the energy of that canting, which can exceed the whole anisotropy, and reverse its sign.", "The finest k-mesh has 6,615 points. The directions' energies are summed on it by tetrahedra, which have no smearing but converge more slowly with the k-mesh. The density, the spin and orbital moments and the elements' shares have a Gaussian smearing of 0.1 eV. The PAW data and the cutoff, of 528 eV, are the defaults of the DFT code.", "The anisotropy is for 0 K, and includes the dipolar energy. We haven't tested the orbital moments against measurements. The anisotropy belongs to the distorted crystal, and can be quite different in space group F-43m, with which the relaxation began.", "The remaining notes are on the crystal's structure and ground state.", "The crystal's relaxation began in space group F-43m with 6 atoms in the primitive cell, and didn't keep that symmetry."]}, "run_times": {"this_property": ["r²SCAN single point (12 atoms, 245 k-points, spin-polarised): 2.0 min on 8 vCPUs (Intel Xeon).", "NumPy and SciPy, dipolar sum over the spin density: 11 s on 8 vCPUs (Intel Xeon).", "r²SCAN single point with force-theorem magnetic anisotropy, continued from the converged state, 2 runs (12 atoms, 245 k-points, spin-polarised): 16 min (1,960-point k-mesh for the non-self-consistent bands) and 36 min (6,615-point k-mesh for the non-self-consistent bands) on 8 vCPUs (Intel Xeon).", "Together these used 7.2 vCPU-hours."]}}